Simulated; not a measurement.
{"material": "amorphous Ta₈₄Hf₁₆ oxide", "family": "optical oxide films and glasses", "design": {"base": "Ta", "second": "Hf", "second_percent": 16, "third": null, "third_percent": 0, "fourth": null, "fourth_percent": 0}, "nominal_atomic_percent": {"Hf": 4.68, "O": 70.76, "Ta": 24.56}, "method": "One cell of this glass, which learned potentials quenched from the melt and DFT then relaxed. One cell's values scatter about the glass's. Springs kept the hot anions from pairing. So fast a quench leaves more disorder than a real glass has, and the composition may really crystallise or unmix. VASP then calculated the cells in r²SCAN+rVV10 at one k-point, without spin. A learned potential proposes how the ions follow a strain or a field, and directions in which it slides are pinned. That can leave one cell's modulus a fifth too high. The moduli are Voigt's averages, an upper bound. Neighbours are counted within 1.32 times the cation's usual distance to its three nearest anions, and their means are over the cations. The mean bond length averages each kind of bond's median. The formation energy is from the elements' crystals and molecules, with no correction. The electrons' responses are plain r²SCAN's. The spectrum is of independent electrons on a finer mesh, with the empty bands raised by HSE06's shift. Tauc's line is fitted where α is 30,000 to 200,000 per cm, and no gap is given where it ends well below the cells' lowest transitions. The index is at 633 nm, from ε∞ in a finite field, with that spectrum's dispersion.", "check_against_measurements": {"summary": "Against measurements on dense films and bulk glasses of oxides and oxynitrides, this method's mean error, and its root-mean-square error in a change, were: density 1% low and 5% (45 cases); Young's modulus 18% low and 21% (29 cases); index 1% high and 3% (34 cases); dielectric constant κ 3% low and 37% (76 cases); Tauc gap 13% low and 23% (31 cases, and 1 with no value). Over amorphous materials of all sorts, they were 1% high and 2% for 50 bond lengths, and 1% high and 13% for 53 coordination numbers. No formation energy or thermal conductivity was compared.", "properties": {"density": {"bar": "met", "least_change_taken_as_resolved": "12%"}, "Young's modulus": {"bar": "missed, with an error in a change of 21% (23% among films), against a bar of 11% and 64% for predicting no change", "least_change_taken_as_resolved": "26%"}, "refractive index": {"bar": "missed, with an error in a change of 4.1% among films, against a bar of 3.5% and 19% for predicting no change", "least_change_taken_as_resolved": "7%"}, "dielectric constant κ": {"bar": "missed, with an error in a change of 37% (45% among films), against a bar of 15% and 90% for predicting no change", "least_change_taken_as_resolved": "57%"}, "Tauc gap": {"bar": "missed, with an error in a change of 23%, against a bar of 9% and 39% for predicting no change", "least_change_taken_as_resolved": "26%"}, "mean bond length": {"bar": "missed, with an error in a change of 2.7% among films, against a bar of 2% and 22% for predicting no change", "least_change_taken_as_resolved": "4%"}, "mean coordination number": {"bar": "missed, with an error in a change of 13% (15% among films), against a bar of 10% and 69% for predicting no change", "least_change_taken_as_resolved": "17%"}}}, "atoms_in_the_cell": {"Hf": 5, "O": 70, "Ta": 24}, "density_g_per_cm3": 7.615, "youngs_modulus_gpa": 89.064, "mean_coordination": 5.69, "mean_bond_length_angstrom": 1.987, "formation_energy_ev_per_atom": -3.116, "bulk_modulus_gpa": 69.631, "shear_modulus_gpa": 34.606, "failures": [], "structure_from_the_learned_potential": {"cubic_cell_side_angstrom": 11.165, "positions_angstrom": {"Hf": [[4.136, 0.751, 4.989], [8.402, 5.599, 4.104], [4.973, 3.636, 0.201], [8.221, 4.709, 0.247], [10.57, 3.831, 2.206]], "O": [[5.415, 3.643, 2.448], [1.009, 10.474, 3.215], [2.4, 7.911, 3.083], [8.583, 0.114, 0.151], [7.905, 7.654, 7.981], [4.298, 0.452, 6.92], [5.976, 0.846, 4.498], [3.746, 5.698, 4.068], [7.741, 8.738, 1.256], [10.9, 1.91, 6.353], [6.767, 10.171, 7.786], [6.169, 7.93, 10.598], [3.315, 5.846, 7.119], [2.089, 0.638, 0.926], [0.862, 8.019, 8.609], [3.223, 6.846, 9.358], [11.015, 4.347, 7.281], [2.681, 8.397, 6.607], [1.825, 4.741, 5.296], [1.846, 6.563, 0.431], [2.978, 0.783, 3.3], [8.968, 6.547, 11.052], [4.403, 2.845, 4.804], [2.731, 9.382, 10.726], [7.314, 1.635, 2.359], [8.955, 9.161, 9.801], [3.992, 9.978, 1.71], [9.252, 10.857, 6.892], [7.578, 3.621, 4.42], [6.925, 3.191, 10.705], [8.253, 5.902, 6.094], [9.997, 8.412, 6.661], [11.059, 4.49, 0.213], [7.595, 9.156, 5.189], [9.157, 3.953, 9.632], [1.236, 2.372, 4.283], [6.148, 9.408, 2.955], [7.329, 3.788, 7.608], [10.838, 0.26, 1.144], [3.215, 3.427, 7.337], [9.217, 2.85, 0.939], [3.636, 0.538, 9.496], [0.101, 8.73, 0.123], [11.106, 10.904, 9.405], [3.623, 4.894, 1.359], [6.513, 6.077, 3.603], [6.294, 5.291, 0.861], [8.9, 5.007, 2.172], [1.339, 3.036, 1.672], [8.925, 10.659, 2.971], [5.601, 7.152, 7.191], [5.521, 10.444, 10.986], [10.26, 4.33, 4.338], [6.18, 1.444, 8.859], [10.434, 1.89, 2.919], [0.357, 2.232, 8.933], [4.424, 9.28, 8.632], [5.572, 4.877, 6.221], [0.674, 10.424, 6.891], [2.979, 3.585, 10.524], [8.923, 7.474, 3.569], [7.319, 5.759, 9.31], [1.392, 5.011, 9.5], [3.707, 9.933, 4.71], [0.785, 7.29, 5.199], [4.827, 7.439, 1.667], [9.044, 1.488, 8.589], [4.927, 4.556, 9.412], [4.611, 1.745, 0.639], [0.921, 5.413, 2.625]], "Ta": [[10.979, 3.934, 9.1], [5.149, 5.766, 2.393], [5.147, 11.044, 8.428], [1.155, 1.16, 2.523], [0.33, 3.493, 5.462], [8.205, 9.279, 6.897], [3.233, 4.723, 8.743], [7.988, 9.077, 3.221], [7.877, 7.577, 9.969], [10.2, 10.234, 10.825], [1.653, 7.996, 10.403], [5.818, 9.004, 1.051], [6.974, 5.761, 7.404], [10.627, 0.663, 7.715], [3.928, 7.712, 7.788], [3.738, 0.176, 0.141], [2.779, 9.788, 3.153], [9.028, 1.056, 1.71], [1.82, 4.64, 0.512], [1.812, 6.341, 3.967], [6.344, 2.546, 3.658], [3.879, 4.431, 5.733], [0.68, 8.555, 6.81], [7.625, 2.616, 8.977]]}}, "structure_relaxed_by_dft": {"cubic_cell_side_angstrom": 11.149, "positions_angstrom": {"Hf": [[4.176, 0.72, 5.021], [8.383, 5.598, 4.093], [4.976, 3.625, 0.215], [8.218, 4.714, 0.251], [10.553, 3.817, 2.225]], "O": [[5.419, 3.663, 2.441], [1.006, 10.453, 3.275], [2.421, 7.917, 3.075], [8.558, 0.145, 0.108], [7.92, 7.606, 7.995], [4.311, 0.442, 6.945], [6.02, 0.831, 4.524], [3.754, 5.686, 4.059], [7.738, 8.73, 1.19], [10.902, 1.925, 6.369], [6.729, 10.11, 7.815], [6.126, 7.926, 10.541], [3.335, 5.832, 7.087], [2.073, 0.573, 0.995], [0.887, 7.997, 8.574], [3.227, 6.814, 9.317], [10.997, 4.373, 7.292], [2.67, 8.364, 6.511], [1.83, 4.75, 5.285], [1.839, 6.556, 0.435], [2.967, 0.795, 3.355], [8.994, 6.539, 11.038], [4.414, 2.821, 4.786], [2.738, 9.364, 10.74], [7.256, 1.626, 2.321], [8.957, 9.164, 9.724], [4.045, 10.004, 1.699], [9.233, 10.835, 6.909], [7.567, 3.612, 4.413], [6.918, 3.185, 10.717], [8.253, 5.899, 6.083], [9.978, 8.398, 6.665], [11.03, 4.484, 0.211], [7.607, 9.148, 5.181], [9.134, 3.934, 9.636], [1.186, 2.395, 4.266], [6.144, 9.37, 2.918], [7.337, 3.78, 7.6], [10.803, 0.24, 1.156], [3.199, 3.436, 7.314], [9.208, 2.857, 0.948], [3.562, 0.565, 9.474], [0.095, 8.704, 0.094], [11.121, 10.906, 9.41], [3.613, 4.894, 1.366], [6.496, 6.097, 3.608], [6.292, 5.308, 0.858], [8.888, 5.003, 2.178], [1.314, 3.001, 1.655], [8.896, 10.645, 2.958], [5.615, 7.171, 7.159], [5.475, 10.439, 10.852], [10.233, 4.345, 4.344], [6.157, 1.445, 8.861], [10.377, 1.877, 2.925], [0.363, 2.244, 8.933], [4.333, 9.261, 8.6], [5.579, 4.864, 6.224], [0.674, 10.414, 6.878], [2.995, 3.582, 10.521], [8.925, 7.456, 3.533], [7.305, 5.751, 9.334], [1.404, 4.999, 9.52], [3.773, 9.894, 4.675], [0.748, 7.262, 5.161], [4.814, 7.45, 1.64], [9.037, 1.482, 8.596], [4.94, 4.527, 9.395], [4.595, 1.742, 0.662], [0.944, 5.382, 2.602]], "Ta": [[10.96, 3.942, 9.124], [5.14, 5.775, 2.38], [5.129, 11.009, 8.489], [1.121, 1.148, 2.574], [0.322, 3.529, 5.488], [8.189, 9.255, 6.913], [3.235, 4.725, 8.747], [7.978, 9.057, 3.21], [7.877, 7.582, 9.986], [10.182, 10.224, 10.81], [1.662, 7.979, 10.38], [5.801, 9.007, 0.998], [6.977, 5.752, 7.402], [10.623, 0.664, 7.72], [3.914, 7.69, 7.721], [3.7, 0.186, 0.133], [2.803, 9.804, 3.138], [8.977, 1.061, 1.696], [1.819, 4.628, 0.528], [1.821, 6.344, 3.945], [6.322, 2.539, 3.665], [3.883, 4.419, 5.719], [0.68, 8.54, 6.773], [7.612, 2.61, 8.98]]}}, "run_times": ["melt and quench on the learned potential PET-MAD-S 1.6, 6 runs (96 to 99 atoms): 4,133 to 4,806 s each on 4 vCPUs (Intel Xeon).", "r²SCAN+rVV10 relaxation in VASP, 6 runs (96 to 99 atoms): 337 to 1,042 s each on 16 vCPUs (AMD EPYC, Intel Xeon).", "r²SCAN response to a field in VASP, 4 runs (96 to 99 atoms): 1,087 to 3,330 s each on 16 vCPUs (AMD EPYC, Intel Xeon).", "r²SCAN+rVV10 force constants in VASP, 4 runs (96 to 99 atoms): 435 to 948 s each on 16 vCPUs (AMD EPYC, Intel Xeon).", "r²SCAN+rVV10 elastic constants in VASP, 6 runs (96 to 99 atoms): 820 to 8,227 s each on 16 vCPUs (AMD EPYC, Intel Xeon).", "HSE06 levels in VASP, 4 runs (96 to 99 atoms): 189 to 361 s each on 16 vCPUs (AMD EPYC, Intel Xeon).", "r²SCAN optical spectrum in VASP, 4 runs (96 to 99 atoms): 473 to 809 s each on 16 vCPUs (AMD EPYC, Intel Xeon)."]}